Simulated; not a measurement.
{"material": "amorphous SiO₂/largely crystalline HfO₂ with an oxide layer of 50% Tm and 50% Y", "family": "dipole layers between amorphous silica and largely crystalline hafnia", "design": {"dopant": "Y", "codopant": "Tm", "share": 50}, "added_cations_1e14_per_cm2": {"Tm": 3.63, "Y": 3.63}, "method": "Learned potentials made this structure. NEP89 quenched the two films, and PET-MAD relaxed them, and then, with every mass set to 25 u, melted the middle of the stack at 5000 K, held it at 3200 K for 4.5 ps, cooled it to 1400 K in 9 ps and then to 100 K, and relaxed it. r²SCAN in our DFT code at 500 eV (PAW, Γ point, dipole correction) then relaxed it for up to 12 steps, towards 0.12 eV/Å. Atoms tagged 0 stayed where the potentials put them, and those tagged 2 moved as one body. The undoped stacks' and crystalline oxides' values were calculated beforehand in our DFT code, with the same PAW files. A threshold shift is the vacuum step of a blank, which is the same stack with a layer of HfO₂, less this stack's. The learned potential is poor for open 4f shells, so it melted Lu in place of Tm, and only the DFT relaxation tells the two apart. There Tm is trivalent, with its 4f electrons held in the core, so their levels are left out of the gap.", "check_against_measurements": "This method missed its check: for six elements, differences between mean shifts were 0.32 V off, where 0.25 was allowed and predicting no change gives 0.44. That supports a large change's direction, and not its size. The other quantities are unchecked. No measured shift was compared for Tm. Measured with Y alone, in other stacks: −0.14 V for 0.1 nm of its oxide, and −0.22 V for 0.7 nm (Zheng et al., IEEE Transactions on Electron Devices, 2022).", "limits": "There is no silicon channel, gate metal or fixed charge, and the layer was put at the interface by hand. The potentials have no explicit long-range electrostatics. PET-MAD's energies favour large dipoles more than r²SCAN's do, so it probably exaggerates differences between layers. The slab's free faces can set its gap. The melt's height is fixed by an assumed volume for each oxide, which the added thickness mostly repeats.", "note": "This is one small glass. Its step scatters from glass to glass by 0.6 to 1.2 V, depending on the layer, so only the mean of many is a prediction. A state's shares are as our DFT code divides it among the atoms, and another division would give other shares.", "caution": "Some of these results are doubtful; see the notes after them.", "zero_of_the_shifts": "The blank only adds HfO₂ to HfO₂, which should shift nothing, yet its vacuum step lies 0.26 ± 0.05 V from that of the stack with no layer, for an unknown cause. So the zero of these shifts is unsure by about that much, and those from the blank were mostly more negative than the measured ones.", "threshold_shift_of_all_cells_V": {"mean": -0.305, "standard_error": 0.077, "cells": 127, "mean_from_the_stack_with_no_layer": -0.043}, "r2SCAN": {"vacuum_step_hafnia_less_silica_eV": -0.513, "slab_gap_eV": 4.176, "highest_filled_state_shares": {"O": 0.93, "Si": 0.0, "Hf": 0.03, "Tm": 0.01, "Y": 0.02}, "lowest_empty_state_shares": {"O": 0.6, "Si": 0.21, "Hf": 0.03, "Tm": 0.16, "Y": 0.0}, "threshold_shift_V": -1.327, "largest_force_left_eV_per_angstrom": 0.076, "dopants": {"Tm": {"effective_coordination_number": 5.05, "oxygen_bond_angstrom": 2.185, "share_of_its_oxygens_on_Si": 0.47, "share_of_its_oxygens_on_Hf": 0.63}, "Y": {"effective_coordination_number": 5.77, "oxygen_bond_angstrom": 2.297, "share_of_its_oxygens_on_Si": 0.18, "share_of_its_oxygens_on_Hf": 0.82}}, "Si_O_Si_bridges": 43, "oxygens_on_one_Si": 10, "O_O_bonds": 0}, "structure_from_the_learned_potentials": {"cell_angstrom": [10.5, 10.5, 29.0], "elements": "O Si O Si O O Si Si O Si O Si O O O O Si O O O O Si Si O O O Si O O O O O Si O O O O Si O O O O Si O O Si Si Si O O O Si O O Si O O O O O O Si Si O O O O O Si Si Si Si O Hf O O Hf O O O Hf Hf O O O Hf O Hf O Hf O O Hf O O O O Hf O O O O O Hf Hf O O Hf Hf O O Hf Hf O Hf O O Hf O O O O O O O O Hf O Hf O Hf O O O O O O Hf O O O Hf Hf Hf O Tm O Y O Y O Tm O Y Y O O O O O Tm O O Tm", "tags": "00111000011111000101011110011001010101110110101111110011011000000000001111222222211212111121222212111111212122222222212111122221112212121111211111111111111111111111", "positions_angstrom": [[10.264, 2.8, 5.378], [2.263, 7.018, 6.922], [1.575, 6.224, 13.769], [6.725, 9.921, 12.3], [3.671, 7.814, 10.74], [3.798, 2.827, 8.167], [10.419, 5.594, 7.418], [8.931, 3.667, 5.887], [3.517, 6.931, 5.919], [4.035, 9.207, 11.615], [5.532, 1.964, 9.781], [4.235, 2.969, 9.742], [9.719, 3.381, 14.229], [4.267, 10.284, 10.437], [2.628, 7.058, 8.503], [5.298, 7.05, 7.743], [6.586, 6.3, 8.335], [6.054, 0.534, 13.26], [7.691, 7.498, 8.4], [9.067, 6.688, 10.589], [1.378, 5.684, 6.739], [9.866, 1.755, 11.075], [2.516, 0.083, 14.009], [8.608, 4.395, 11.839], [0.105, 0.332, 10.838], [4.754, 1.205, 6.226], [3.985, 2.627, 6.563], [6.853, 10.387, 10.72], [3.113, 2.364, 10.782], [5.816, 10.239, 8.196], [1.142, 0.468, 6.008], [1.306, 9.985, 14.882], [9.658, 3.0, 8.448], [2.088, 1.417, 13.123], [2.437, 2.69, 6.014], [3.824, 5.994, 12.89], [10.167, 6.987, 8.194], [7.942, 5.735, 11.242], [4.494, 4.468, 10.23], [2.981, 9.522, 12.77], [7.506, 3.908, 5.1], [1.177, 8.42, 10.436], [5.652, 0.354, 9.736], [3.308, 9.922, 7.318], [8.833, 1.836, 12.304], [5.055, 7.336, 6.156], [0.307, 9.64, 9.8], [9.059, 7.559, 9.219], [6.802, 5.7, 9.89], [7.113, 3.287, 13.799], [9.325, 9.098, 9.508], [2.299, 5.562, 12.498], [1.452, 8.335, 6.414], [1.031, 9.946, 8.415], [2.255, 7.297, 10.064], [9.089, 2.291, 9.754], [5.306, 8.948, 5.932], [1.924, 5.971, 10.96], [7.922, 9.104, 12.91], [5.923, 6.235, 5.29], [10.247, 4.506, 8.6], [1.723, 9.815, 6.993], [6.281, 4.722, 5.862], [6.855, 5.044, 7.351], [4.933, 3.802, 5.934], [8.547, 2.899, 7.269], [9.44, 5.187, 6.196], [0.447, 2.175, 7.863], [0.943, 2.064, 6.293], [4.836, 10.209, 6.891], [2.055, 2.543, 11.98], [8.538, 3.265, 13.085], [0.526, 2.244, 19.626], [9.152, 6.488, 16.684], [0.672, 6.364, 23.836], [0.667, 8.806, 23.898], [9.422, 2.418, 23.475], [2.418, 6.414, 21.878], [4.168, 6.363, 23.835], [2.419, 1.166, 21.894], [2.418, 7.66, 23.467], [4.161, 3.73, 17.64], [7.876, 3.555, 16.833], [9.418, 9.138, 22.084], [2.533, 5.076, 18.264], [5.921, 2.418, 23.475], [0.867, 7.487, 19.211], [6.033, 1.113, 19.709], [0.462, 3.27, 16.721], [2.484, 6.428, 19.767], [5.916, 6.418, 21.877], [5.13, 2.779, 16.152], [0.671, 5.001, 22.359], [2.419, 3.884, 22.078], [7.67, 8.806, 23.9], [0.67, 3.563, 23.894], [7.681, 10.366, 20.172], [9.419, 7.662, 23.468], [7.972, 2.36, 19.634], [9.483, 5.028, 18.374], [3.936, 7.701, 19.376], [5.75, 5.213, 17.968], [4.181, 0.251, 20.175], [9.686, 6.53, 19.763], [4.169, 10.253, 22.376], [0.629, 10.308, 20.283], [9.422, 6.414, 21.881], [0.946, 3.836, 18.548], [7.67, 10.254, 22.378], [5.921, 3.889, 22.08], [7.671, 1.121, 23.852], [2.42, 2.416, 23.476], [0.669, 10.253, 22.376], [9.423, 3.884, 22.076], [7.673, 5.0, 22.357], [0.673, 1.119, 23.852], [4.167, 8.804, 23.896], [9.469, 0.908, 19.73], [4.171, 1.118, 23.851], [5.839, 0.32, 17.92], [4.205, 5.273, 20.295], [2.768, 2.519, 18.465], [9.499, 0.472, 17.778], [5.92, 9.142, 22.088], [7.673, 3.563, 23.89], [5.92, 1.17, 21.894], [5.919, 7.66, 23.467], [8.82, 8.306, 15.901], [5.757, 0.776, 15.226], [7.667, 0.778, 15.766], [4.169, 5.0, 22.359], [2.418, 9.139, 22.085], [7.559, 5.504, 20.126], [9.42, 1.165, 21.895], [6.25, 8.039, 18.405], [7.668, 6.366, 23.83], [3.757, 0.414, 14.968], [2.283, 0.826, 19.564], [0.728, 5.114, 20.269], [5.552, 2.937, 19.001], [4.169, 3.561, 23.892], [7.381, 3.982, 18.694], [3.468, 6.46, 15.022], [5.694, 6.576, 19.606], [5.4, 6.346, 15.028], [6.445, 4.435, 15.382], [3.027, 7.904, 16.296], [4.421, 9.086, 17.635], [3.101, 4.704, 15.773], [7.134, 7.759, 14.423], [8.035, 5.855, 15.216], [0.946, 4.515, 15.062], [0.598, 2.756, 11.325], [7.704, 9.528, 17.387], [1.083, 8.841, 16.681], [0.501, 6.351, 16.182], [5.943, 9.268, 15.747], [6.926, 6.309, 12.34], [8.87, 7.664, 18.389], [2.359, 10.08, 18.03], [9.211, 2.066, 16.122], [5.472, 8.718, 12.205], [2.187, 3.966, 12.8], [5.095, 6.165, 11.275]]}, "structure_after_r2SCAN": {"cell_angstrom": [10.5, 10.5, 29.0], "elements": "O Si O Si O O Si Si O Si O Si O O O O Si O O O O Si Si O O O Si O O O O O Si O O O O Si O O O O Si O O Si Si Si O O O Si O O Si O O O O O O Si Si O O O O O Si Si Si Si O Hf O O Hf O O O Hf Hf O O O Hf O Hf O Hf O O Hf O O O O Hf O O O O O Hf Hf O O Hf Hf O O Hf Hf O Hf O O Hf O O O O O O O O Hf O Hf O Hf O O O O O O Hf O O O Hf Hf Hf O Tm O Y O Y O Tm O Y Y O O O O O Tm O O Tm", "tags": "00111000011111000101011110011001010101110110101111110011011000000000001111222222211212111121222212111111212122222222212111122221112212121111211111111111111111111111", "positions_angstrom": [[10.264, 2.8, 5.378], [2.263, 7.018, 6.922], [1.601, 6.255, 13.59], [6.719, 9.989, 12.223], [3.614, 7.873, 10.722], [3.798, 2.827, 8.167], [10.419, 5.594, 7.418], [8.931, 3.667, 5.887], [3.517, 6.931, 5.919], [4.036, 9.259, 11.571], [5.568, 2.026, 9.747], [4.278, 3.039, 9.713], [9.698, 3.391, 14.03], [4.263, 10.346, 10.402], [2.628, 7.058, 8.503], [5.298, 7.05, 7.743], [6.586, 6.3, 8.335], [5.955, 0.561, 13.146], [7.691, 7.498, 8.4], [9.083, 6.732, 10.574], [1.378, 5.684, 6.739], [9.87, 1.701, 11.034], [2.509, 0.083, 13.977], [8.642, 4.376, 11.674], [0.109, 0.277, 10.859], [4.754, 1.205, 6.226], [3.985, 2.627, 6.563], [6.867, 10.436, 10.648], [3.174, 2.428, 10.756], [5.816, 10.239, 8.196], [1.142, 0.468, 6.008], [1.198, 10.084, 14.747], [9.658, 3.0, 8.448], [2.177, 1.452, 13.093], [2.437, 2.69, 6.014], [3.854, 5.888, 12.746], [10.167, 6.987, 8.194], [7.968, 5.741, 11.176], [4.518, 4.562, 10.115], [2.986, 9.534, 12.736], [7.506, 3.908, 5.1], [1.107, 8.375, 10.415], [5.653, 0.413, 9.706], [3.308, 9.922, 7.318], [8.808, 1.802, 12.227], [5.055, 7.336, 6.156], [0.287, 9.623, 9.784], [9.061, 7.585, 9.201], [6.843, 5.674, 9.854], [7.049, 3.329, 13.552], [9.301, 9.134, 9.438], [2.322, 5.539, 12.359], [1.452, 8.335, 6.414], [1.031, 9.946, 8.415], [2.229, 7.306, 10.041], [9.094, 2.228, 9.713], [5.306, 8.948, 5.932], [1.929, 5.925, 10.835], [7.94, 9.193, 12.791], [5.923, 6.235, 5.29], [10.247, 4.506, 8.6], [1.723, 9.815, 6.993], [6.281, 4.722, 5.862], [6.855, 5.044, 7.351], [4.933, 3.802, 5.934], [8.547, 2.899, 7.269], [9.44, 5.187, 6.196], [0.447, 2.175, 7.863], [0.943, 2.064, 6.293], [4.836, 10.209, 6.891], [2.077, 2.526, 11.914], [8.5, 3.271, 12.92], [0.502, 2.203, 19.293], [9.174, 6.42, 16.366], [0.679, 6.326, 23.454], [0.674, 8.768, 23.516], [9.429, 2.38, 23.093], [2.425, 6.375, 21.496], [4.175, 6.325, 23.453], [2.426, 1.128, 21.512], [2.425, 7.621, 23.085], [4.158, 3.759, 17.416], [7.866, 3.475, 16.476], [9.425, 9.1, 21.703], [2.5, 5.069, 17.911], [5.928, 2.38, 23.094], [0.823, 7.447, 18.786], [6.044, 1.088, 19.334], [0.527, 3.12, 16.428], [2.463, 6.429, 19.387], [5.923, 6.379, 21.495], [5.119, 2.753, 15.937], [0.678, 4.962, 21.978], [2.426, 3.846, 21.696], [7.677, 8.768, 23.518], [0.676, 3.524, 23.512], [7.683, 10.31, 19.766], [9.426, 7.624, 23.086], [8.014, 2.271, 19.184], [9.48, 4.933, 18.036], [3.926, 7.67, 19.045], [5.804, 5.196, 17.589], [4.206, 0.207, 19.801], [9.66, 6.453, 19.411], [4.176, 10.214, 21.994], [0.648, 10.257, 19.928], [9.429, 6.376, 21.499], [0.946, 3.791, 18.224], [7.677, 10.216, 21.996], [5.928, 3.85, 21.699], [7.678, 1.082, 23.471], [2.427, 2.378, 23.094], [0.676, 10.214, 21.994], [9.43, 3.846, 21.694], [7.68, 4.962, 21.975], [0.68, 1.081, 23.47], [4.174, 8.766, 23.514], [9.494, 0.825, 19.357], [4.178, 1.08, 23.469], [5.81, 0.378, 17.51], [4.195, 5.218, 19.883], [2.781, 2.54, 18.226], [9.619, 0.28, 17.43], [5.927, 9.104, 21.706], [7.68, 3.525, 23.508], [5.927, 1.132, 21.512], [5.926, 7.622, 23.085], [8.929, 8.272, 15.647], [5.74, 0.792, 15.166], [7.681, 0.697, 15.513], [4.176, 4.962, 21.977], [2.425, 9.1, 21.703], [7.571, 5.444, 19.776], [9.427, 1.127, 21.513], [6.206, 8.071, 18.146], [7.674, 6.327, 23.449], [3.736, 0.294, 14.988], [2.295, 0.84, 19.263], [0.734, 5.092, 19.907], [5.583, 2.937, 18.73], [4.176, 3.523, 23.51], [7.415, 3.928, 18.324], [3.424, 6.497, 14.853], [5.698, 6.542, 19.253], [5.354, 6.448, 14.827], [6.338, 4.479, 15.138], [2.897, 7.916, 16.102], [4.356, 9.104, 17.321], [3.211, 4.684, 15.529], [7.128, 7.785, 14.228], [7.973, 5.841, 14.977], [1.023, 4.401, 14.817], [0.623, 2.684, 11.241], [7.695, 9.438, 17.133], [0.926, 8.931, 16.553], [0.502, 6.148, 15.91], [5.966, 9.211, 15.544], [6.967, 6.326, 12.274], [8.766, 7.549, 18.083], [2.337, 10.119, 17.742], [9.246, 1.967, 15.806], [5.489, 8.721, 12.088], [2.133, 3.964, 12.708], [5.132, 6.275, 11.199]]}, "notes_on_the_results": {"known_limit": "Where our DFT code holds a lanthanide's 4f shell in the core, it uses pslibrary's PAW files with an added f projector. That projector was set by agreement with VASP, so a repeat in VASP isn't wholly independent. "}, "run_times": ["melt and quench of 2 cells with the learned potential PET-MAD, 64 runs (164 atoms): 2,358 to 5,002 s each on 4 vCPUs (AMD EPYC, Intel Xeon).", "r²SCAN relaxation in our DFT code, 128 runs (164 atoms): 153 to 1,364 s each on 16 vCPUs (AMD EPYC, Intel Xeon).", "HSE06 single point in our DFT code, 4 runs (164 atoms): 832 to 1,126 s each on 16 vCPUs (AMD EPYC, Intel Xeon)."]}